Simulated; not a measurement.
{"formula": "Ti2WO6", "space_group": "C2/m", "property": "magnetic ground state among collinear orders", "method": {"name": "r²SCAN+U (U = 1.4 eV on Ti and 3 eV on W)", "program": "dft", "known_error": "On oxides and halides with a U in our tests, it told rightly whether a magnet has a net moment or is an antiferromagnet in 158 of 184, missed measured ordered moments by 0.3 μB on average, and gave an order to 10 of 11 that really have none."}, "notes": ["The moments are spins alone, and a site's is that within a sphere whose radius is about 0.4 of its atom's shortest bond. That holds only a third to three quarters of a 4d or 5d ion's spin.", "The values with spin–orbit coupling rest on a further run, with no atom moved and the spins started along c. All the others leave it out.", "The gap in r²SCAN+U may be too narrow, but a U on Mo or W can also open a gap in a crystal that is really a metal.", "The magnetic orders were compared without spin–orbit coupling, which is strong on W, and can change which is lowest.", "With a U, an order of the d orbitals can distort a crystal far more than it really does."], "caution": "Some of these results are doubtful; see the notes after them.", "structure": {"cell": {"a": 5.029, "b": 8.639, "c": 4.423, "beta": 90.74}, "sites": [["Ti", "4g", 0, 0.3354, 0], ["W", "2c", 0, 0, 0.5], ["O", "4i", 0.3442, 0, 0.2352], ["O", "8j", 0.166, 0.1675, 0.7626]], "relaxed_in": "r²SCAN+U (U = 1.4 eV on Ti and 3 eV on W)", "starting_structure": "a calculated one from the Alexandria database"}, "values": {"magnetic_order": "ferromagnetic", "kind_of_order_is_decided_in_this_method": true, "net_moment_μB_per_formula_unit": 2.0, "magnetisation_T": 0.24, "site_moments_μB": {"Ti": 0.1, "W": 0.94}, "with_spin_orbit": {"sizes_of_spin_moments_μB": {"W": 0.91}, "net_spin_moment_μB_per_formula_unit": 1.95}, "without_it_on_the_same_k_points": {"sizes_of_spin_moments_μB": {"W": 0.94}, "net_spin_moment_μB_per_formula_unit": 2.0}, "list_of_orders": [{"order": "parallel spins", "energy_meV_per_magnetic_atom": 0}, {"order": "spins opposed in none of the W–W pairs at 4.42 Å, all at 5.00 Å and none at 5.03 Å", "energy_meV_per_magnetic_atom": 1.8}, {"order": "spins opposed in none of the W–W pairs at 4.42 Å, half at 5.00 Å and all at 5.03 Å", "energy_meV_per_magnetic_atom": 2.4}, {"order": "spins opposed in half of the W–W pairs at 4.42 Å, half at 5.00 Å and none at 5.03 Å", "energy_meV_per_magnetic_atom": 4.3}, {"order": "spins opposed in all of the W–W pairs at 4.42 Å, none at 5.00 Å and none at 5.03 Å", "energy_meV_per_magnetic_atom": 5.4}]}, "ground_state": {"method": "r²SCAN+U", "program": "dft", "energy_above_hull_meV_per_atom": 56}, "notes_on_the_results": {"notes": ["By their coarse meshes of k-points, the list's energies can be several meV off.", "The crystal's structure is within 0.1 Å of space group P-31m.", "The crystal's relaxation began in space group P-31m with 9 atoms in the primitive cell, and didn't keep that symmetry.", "One compound that might be among its lowest competing phases, W₈O₂₁ (from the Materials Project, space group Pbam, with 116 atoms in its primitive cell), went uncalculated, so the energy above the hull may be too low.", "This is the lowest state found from nine collinear starts. The list's distances and energies, per W, are from rougher runs with fewer k-points, on the structure relaxed from parallel spins. With the two compared states relaxed and with the full k-points, the best other state lies 1.7 meV per W higher. The gap depends on the magnetic order: on the k-points of the final runs in r²SCAN+U, an order with opposed spins at +1.7 meV per W has a gap about 0.5 eV wider than the given order's. The list leaves out further states, from +9.0 up.", "The electrons with a U may settle in several states, and this is the lowest that a search found in this cell. The orbitals with a U have less symmetry than the starting structure, and the atoms were free to follow. A run that starts from free atoms' orbitals, with high parallel spins, ends instead in a metal. Before DFT's relaxation, which may have begun from a structure that a learned potential had relaxed, that lies 3 meV per atom above the lowest state that a search of the orbitals finds."]}}